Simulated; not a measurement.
{"formula": "ReTe2", "space_group": "P-1", "property": "dielectric response", "method": {"name": "r²SCAN perturbation theory for the field, and r²SCAN+rVV10 finite displacements for the vibrations, at 0 K", "program": "dft", "known_error": "In our tests against measurements, in r²SCAN, electronic permittivities over 5, in transition metals' compounds, were typically 16% too high (12 crystals), and static ones under 20 in those compounds were 13% off (10, mostly measured at room temperature)."}, "notes": ["In our tests on crystals that have gaps under 1.5 eV and no Pb or Bi, the electronic permittivity was up to 40% off.", "The indices and the reflectance, at normal incidence, hold well below the gap and above the vibrations, and the polarisability is by Clausius and Mossotti's relation. A single permittivity is a mean over directions, and the single index and the reflectance follow from the mean electronic permittivity. The principal indices are listed lowest first, and the birefringence is their spread.", "Tensors have x along a and y in the plane of a and b, and a Born tensor is that of the atom at its site's listed position, with a row for each direction of the field. An element's sites are numbered in the structure's order.", "The listed frequencies are harmonic, at Γ and transverse, with each degenerate set given once. Stability away from Γ wasn't calculated.", "The values leave out spin–orbit coupling.", "The remaining notes are on the crystal's structure and ground state.", "Without spin–orbit coupling, a narrow gap in r²SCAN+rVV10 of a compound of Sb, Te, Hg or Tl can be too wide as well as too narrow."], "caution": "Some of these results are doubtful; see the notes after them.", "values": {"static_permittivity": 15.7, "electronic_permittivity": 14.0, "ionic_permittivity": 1.75, "refractive_index": 3.74, "principal_refractive_indices": [2.9, 4.071, 4.114], "birefringence": 1.215, "reflectance_below_the_gap": 0.334, "electronic_polarisability_Å3_per_formula_unit": 15.1, "static_permittivity_tensor": [[19.7, 0.1, 0.16], [0.1, 18.9, 0.01], [0.16, 0.01, 8.57]], "electronic_permittivity_tensor": [[16.9, -0.1, 0.09], [-0.1, 16.6, 0.03], [0.09, 0.03, 8.41]], "born_charges_e": [{"site": "Re1", "mean": -2.21, "tensor": [[-3.25, 0.37, 0.18], [0.79, -2.14, 0.12], [0.09, 0.21, -1.23]]}, {"site": "Re2", "mean": -2.93, "tensor": [[-4.0, -0.33, -0.52], [-0.86, -3.68, 0.05], [-0.19, 0.01, -1.12]]}, {"site": "Te1", "mean": 0.92, "tensor": [[0.88, 0.18, -0.07], [-0.02, 1.12, 0.13], [0, -0.03, 0.75]]}, {"site": "Te2", "mean": 1.26, "tensor": [[1.95, -0.69, 0.07], [0.04, 1.44, -0.39], [0.04, -0.1, 0.4]]}, {"site": "Te3", "mean": 1.41, "tensor": [[2.44, -0.28, 0.28], [0.22, 1.06, 0.69], [0.09, -0.1, 0.74]]}, {"site": "Te4", "mean": 1.55, "tensor": [[1.97, 0.75, 0.07], [-0.17, 2.2, -0.6], [-0.03, 0.02, 0.46]]}], "infrared_active_frequencies_cm-1": [92, 101, 120, 127, 133, 137, 145, 157, 167, 181, 188, 203, 210, 237, 249], "permittivity_that_each_adds": [0.01, 0.03, 0.11, 0.26, 0.01, 0.13, 0.05, 0.03, 0.09, 0.62, 0.1, 0.23, 0.04, 0.0, 0.04], "other_optical_frequencies_cm-1": [89, 91, 95, 99, 123, 129, 131, 136, 143, 147, 163, 175, 183, 194, 209, 219, 236, 243], "highest_polar_longitudinal_frequency_cm-1": 251}, "structure": {"cell": {"a": 7.047, "b": 7.173, "c": 7.476, "alpha": 71.29, "beta": 76.75, "gamma": 60.98}, "sites": [["Re", "2i", 0.0109, 0.2981, 0.0035], ["Re", "2i", 0.4241, 0.3204, 0.0112], ["Te", "2i", 0.1128, 0.359, 0.2929], ["Te", "2i", 0.1659, 0.85, 0.185], ["Te", "2i", 0.3411, 0.6799, 0.7449], ["Te", "2i", 0.3784, 0.1228, 0.7865]], "relaxed_in": "r²SCAN+rVV10", "starting_structure": "a calculated one from the Materials Project"}, "ground_state": {"method": "r²SCAN+rVV10", "program": "dft", "energy_above_hull_meV_per_atom": 60, "magnetic_order": "none"}, "notes_on_the_results": {"notes": ["Light that passes straight through the layers has indices of 4.071 and 4.114, which differ by 0.043. The least direct gap is only 0.90 eV in r²SCAN+rVV10, whose gaps are usually too narrow, so the electronic permittivity and the figures that grow with it may be too large. In our tests r²SCAN's ε∞ was 7% above measurement in GaAs, but 29% in Cu₂O, whose band edge has d states.", "For a field straight across the layers the static permittivity is 8.57. Of the 1.75 that the ions add to the mean permittivity, 0.62 comes from the vibration at 181 cm⁻¹ (kinetic energy 60% Re and 40% Te), 0.26 from that at 127 cm⁻¹ (83% Te and 17% Re) and 0.23 from that at 203 cm⁻¹ (55% Te and 45% Re). The lowest vibration that adds 0.1 or more is at 120 cm⁻¹ (94% Te), and adds 0.11. The polar vibrations' mean frequency, weighted by what each adds and taken over inverse squares, is 160 cm⁻¹.", "The lowest optical vibration's kinetic energy is 77% Te and 23% Re, and the highest one's 50% Re and 50% Te.", "The structure's symmetry forbids piezoelectricity."]}, "run_times": {"this_property": ["r²SCAN+rVV10 finite-difference Γ-point phonons with their ground state (12 atoms, 100 k-points): 4.9 min on 16 vCPUs (AMD EPYC).", "r²SCAN DFPT permittivity and Born charges with their ground state (12 atoms, 100 k-points, further k-points of its own for the field's response): 7 s on one H100 GPU.", "Together these used 79 vCPU-minutes and 7 s of an H100."]}}